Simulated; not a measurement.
{"formula": "Zr3Sn", "space_group": "Pmmn", "property": "relaxed structure and formation energy", "method": {"name": "r²SCAN", "program": "dft", "known_error": "On alloys and other crystals with few anions or none in our tests, it missed measured formation enthalpies by 0.05 eV per atom and volumes by 1.5% on average. Its competing phases and elements may have used any of our builds. Put on one zero, their energies agreed within 0.13 meV per atom in nine of ten, but about one magnetic run in fifty ended in another state."}, "notes": ["A learned potential took the relaxation's first steps, and DFT finished it. No distortion of lower symmetry was looked for, except any that an order of spins or orbitals brings, so the crystal may be unstable against one.", "The values with spin–orbit coupling rest on a further run, with no atom moved. All the others leave it out.", "The hull is built from a list of measured and predicted phases of these elements, in the same method. Most of those were relaxed by a learned potential and then loosely by DFT, which in a few left the potential's cell as it was.", "In our tests the cohesive energies of 22 transition metals missed by 0.4 eV per atom on average, and a compound carries its elements' errors in proportion.", "The states at the Fermi level are averaged over about 0.1 eV.", "A label such as Zr1 counts that element's sites, in the structure's order.", "The formation energy is relative to ω-Zr (lower in r²SCAN than its usual form) and grey Sn.", "r²SCAN puts grey tin, the reference for Sn, about 0.1 eV per atom too far below white tin, the metal (against the real difference in Mehl et al., arXiv:2010.07168). So a metal's formation energy can be about 0.1 eV too high for each Sn atom, as our fit to measured intermetallics also finds, with a wide scatter. That changes its energy above the hull only where elemental Sn is a competing phase."], "values": {"formation_energy_eV_per_atom": -0.377, "energy_above_hull_meV_per_atom": 46, "cohesive_energy_eV_per_atom": 5.46, "band_gap_eV": 0.0, "states_at_fermi_level_per_eV_per_atom": 0.76, "unenhanced_sommerfeld_coefficient_mJ_per_K2_per_mol_of_atoms": 1.78, "density_g_per_cm3": 7.26, "volume_Å3_per_atom": 22.42, "magnetic_order": "none", "formation_energy_with_spin_orbit_eV_per_atom": -0.377, "band_gap_with_spin_orbit_eV": 0.0, "states_at_fermi_level_with_spin_orbit_per_eV_per_atom": 0.76, "dimensions_of_bonding": 3, "is_polar": false, "nearest_neighbours_Å": {"Zr–Zr": 3.04, "Zr–Sn": 3.06}, "neighbours": {"Zr1": "4 Sn (2 at 3.06 and 2 at 3.08 Å) and 8 Zr (2 at 3.17, 4 at 3.24 and 2 at 3.31 Å) [anticuboctahedron]", "Zr2": "8 Zr at 3.04 to 3.31 Å and 4 Sn (1 at 3.16, 2 at 3.17 and 1 at 3.33 Å) [anticuboctahedron]", "Sn": "12 Zr at 3.06 to 3.33 Å [anticuboctahedron]"}, "lowest_mixture_of_other_formulas": [{"formula": "Zr5Sn3", "space_group": "P6_3/mcm", "share_of_atoms": 0.667, "formation_energy_eV_per_atom": -0.633, "structure_is_from": "the Materials Project"}, {"formula": "Zr", "share_of_atoms": 0.333}], "energy_above_that_mixture_meV_per_atom": 46}, "measured": ["Measured on Zr3Sn (A15, Pm-3n): band gap 0 eV (a metal, no gap).", "Measured on Zr3Sn (Pm-3n): volume 22.31 Å³/atom (diffraction)."], "structure": {"origin_choice": 2, "cell": {"a": 5.14, "b": 6.106, "c": 5.715}, "sites": [["Zr", "2a", 0.25, 0.25, 0.1341], ["Zr", "4e", 0.25, 0.0008, 0.6478], ["Sn", "2b", 0.25, 0.75, 0.1643]], "relaxed_in": "r²SCAN", "before_relaxation": {"source": "a calculated one from the Alexandria database", "space_group": "Pmmn", "origin_choice": 2, "cell": {"a": 5.157, "b": 6.115, "c": 5.716}, "sites": [["Zr", "2a", 0.25, 0.25, 0.1364], ["Zr", "4e", 0.25, 0.0003, 0.6483], ["Sn", "2b", 0.25, 0.75, 0.1642]]}}, "notes_on_the_results": {"notes": ["Another structure of this formula, one from the Materials Project in space group Pm-3n, lies 21 meV per atom below the crystal. That structure has a formation energy of −0.398 eV per atom and 22.4 Å³ per atom, and is listed with 8 atoms in its primitive cell. On its own mesh of k-points, that structure's gap is zero in r²SCAN. The Materials Project or the COD lists a sample in that space group.", "No lower state came from starting with parallel or opposed spins."]}, "run_times": {"relaxation_and_ground_state": ["The learned potential PET-MAD, first guess at the structure, which DFT may not use (8 atoms): 8 s on 4 vCPUs (AMD EPYC).", "r²SCAN single point, 16 runs (8 atoms): from 8 s (180 k-points, light settings) to 63 s (180 k-points, spin-polarised, light settings) on 4 vCPUs (Intel Xeon), summing to 8.5 min.", "r²SCAN relaxation (8 atoms, 240 k-points, 5 steps): 10 s on 16 vCPUs (Intel Xeon).", "r²SCAN single point with band energies (8 atoms, 240 k-points, bands at 225 k-points): 9 s on 16 vCPUs (Intel Xeon).", "r²SCAN single point with density of states (8 atoms, 108 k-points, 864-point k-mesh for the density of states): 22 s on 4 vCPUs (Intel Xeon).", "r²SCAN+SOC single point with density of states (8 atoms, 108 k-points, 864-point k-mesh for the density of states): 19 s on 16 vCPUs (Intel Xeon).", "Together these used 46 vCPU-minutes."]}}